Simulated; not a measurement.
{"material": "amorphous Lu₀.₉Ca₀.₁O₁.₄₅ on 4H-SiC", "family": "amorphous insulators on GaN and silicon carbide", "design": {"channel": "4H-SiC", "host": "Lu", "guest": "Ca", "share": 0.1, "nitrogen": 0}, "what": "band alignment of amorphous Lu₀.₉Ca₀.₁O₁.₄₅ on 4H-SiC(0001)", "method": "The line-up is the mean of 10 stacks in r²SCAN, and the insulator's edges are the median of 6 vibrating cells in dielectric-dependent PBE0. All were quenched with the learned potential PET-MAD. The channel's edges are HSE06's, with spin–orbit coupling. The code is our DFT code, but for the channel's lattice and spin–orbit shift and the permittivity, which are VASP's. The interfaces are abrupt, with no interlayer. A stack has a gap if r²SCAN gives it over 0.3 eV at its one k-point. The others are averaged in, and the barriers are unsound if they are the majority. The optical permittivity is from r²SCAN in VASP.", "check_against_measurements": {"summary": "Barriers for holes were compared with 18 photoemission values from three groups, mostly of simple oxides on GaN. A change of insulator within one group's values was 0.63 eV off, against 1.03 eV for predicting no change, but among the metal oxides alone it was hardly better than predicting no change. Barriers for electrons failed the same check (1.6 eV off, no better than no change), and oxynitrides, the interface's own dipole and the other properties are unchecked.", "properties": {"barrier for holes": {"bar": "missed, with an error in a change of 0.63 eV, where 0.5 was allowed and predicting no change gives 1.03", "least_change_taken_as_resolved": "0.65 eV"}}, "failed": {"barrier for electrons": "an error in a change of 1.63 eV, against a bar of 0.50 and 1.60 for predicting no change"}}, "known_limit": "Against 12 measured cases on GaN and SiC, ten of this method's conduction edges were within about 0.8 eV, as often high as low. MgO's was about 3 eV too low, and that of an oxide of Al and Ti 1.5 eV too high. So a change in the barrier for electrons between insulators was no better than predicting none.", "caveats": ["By our own rule, a cell is partly crystallised if its cations' strongest Bragg peak is over half a perfect crystal's. Glassy ones have 0.15 to 0.4 of it, and some lie between.", "The hybrid's gaps of these glasses can miss those of real films by about 2 eV either way. Silica's is 9.9 eV against a measured 8.9 (Afanas'ev and Stesmans, 2000), and MgO's barriers on GaN are 2.3 eV for holes and 0.1 for electrons, against a measured 1.2 and 2.8 (Supardan and colleagues, 2019)."], "percent_of_stacks_with_a_gap": 100.0, "channel_gap_ev": 3.137, "values": {"electron_barrier_ev": -0.227, "hole_barrier_ev": 2.626, "insulator_gap_ev": 5.537, "density_g_cm3": 8.547, "optical_permittivity": 3.569}, "standard_errors_of_sampling": {"electron_barrier_ev": 0.102, "hole_barrier_ev": 0.109, "insulator_gap_ev": 0.059, "density_g_cm3": 0.094, "optical_permittivity": 0.029}, "partly_crystallised_but_counted_with_the_rest": {"stacks": "3 of 10", "cells_of_the_glass": "1 of 6"}, "definitions": "The barrier for holes is the channel's valence edge less the insulator's, and that for electrons is the insulator's conduction edge less the channel's. By our own rule, the glass's valence edge passes over one filled level for every 20 anions, which in oxides usually puts it 0.2 to 0.7 eV under the highest, and with nitrogen can put it further. Its conduction edge passes over up to as many empty levels that are spread over fewer than ten atoms.", "run_times": ["r²SCAN and HSE06 on the channel's crystal in our DFT code (8 atoms): 8 s on 16 vCPUs (Intel Xeon).", "melt, quench and vibrations of the glass with PET-MAD, 6 runs (98 atoms): 849 to 3,425 s each on 4 vCPUs (AMD EPYC, Intel Xeon).", "r²SCAN relaxation of the glass in our DFT code, 6 runs (98 atoms): 200 to 2,115 s each on 16 vCPUs (AMD EPYC, Intel Xeon).", "levels of the glass in our DFT code, once with HSE06 and twice with dielectric-dependent PBE0, 6 runs (98 atoms): 679 to 1,018 s each on 16 vCPUs (AMD EPYC, Intel Xeon).", "melt and quench of the insulator on the channel with PET-MAD, 10 runs (273 atoms): 646 to 12,651 s each on 16 vCPUs (AMD EPYC, Intel Xeon).", "r²SCAN relaxation of the stack in our DFT code, 10 runs (369 atoms): 258 to 908 s each on 16 vCPUs (AMD EPYC, Intel Xeon)."]}